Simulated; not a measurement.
{"formula": "Ti3Mo2Ga", "space_group": "Cmmm", "property": "electric field gradients and quadrupole couplings", "method": {"name": "r²SCAN", "program": "dft", "known_error": "In our tests on 74 crystals, 83 quadrupole couplings of various elements lay typically 10% from the measured ones, and within 25% four times in five, though small ones can be far off."}, "notes": ["The gradients are for atoms at rest. Vzz is the tensor's principal value of largest size. A coupling is the size of eQVzz/h, for the isotope's tabulated quadrupole moment Q (Stone, IAEA, INDC(NDS)-0833, 2021). A site's number counts its element's sites in the structure's order."], "caution": "Some of these results are doubtful; see the notes after them.", "values": {"sites": {"Ti1": {"Vzz_1e21_V_per_m2": 1.26, "asymmetry": 0.87, "isotope": "49Ti", "quadrupole_coupling_size_MHz": 7.54, "highest_NQR_line_MHz": 1.48}, "Ti2": {"Vzz_1e21_V_per_m2": -2.09, "asymmetry": 0.43, "isotope": "49Ti", "quadrupole_coupling_size_MHz": 12.5, "highest_NQR_line_MHz": 2.62}, "Mo1": {"Vzz_1e21_V_per_m2": -1.79, "asymmetry": 0.68, "isotope": "95Mo", "quadrupole_coupling_size_MHz": 0.951, "highest_NQR_line_MHz": 0.265}, "Mo2": {"Vzz_1e21_V_per_m2": -7.02, "asymmetry": 0.27, "isotope": "95Mo", "quadrupole_coupling_size_MHz": 3.73, "highest_NQR_line_MHz": 1.1}, "Mo3": {"Vzz_1e21_V_per_m2": 10.6, "asymmetry": 0.04, "isotope": "95Mo", "quadrupole_coupling_size_MHz": 5.63, "highest_NQR_line_MHz": 1.69}, "Ga": {"Vzz_1e21_V_per_m2": -1.03, "asymmetry": 0.68, "Vzz_axis": "along c", "isotope": "69Ga", "quadrupole_coupling_size_MHz": 4.26, "highest_NQR_line_MHz": 2.29}}}, "structure": {"cell": {"a": 4.503, "b": 13.504, "c": 6.224}, "sites": [["Ti", "4k", 0, 0, 0.2402], ["Ti", "8n", 0, 0.3357, 0.2407], ["Mo", "2b", 0.5, 0, 0], ["Mo", "2c", 0.5, 0, 0.5], ["Mo", "4i", 0, 0.1679, 0], ["Ga", "4j", 0, 0.1588, 0.5]], "relaxed_in": "r²SCAN", "starting_structure": "a calculated one from the Alexandria database"}, "ground_state": {"method": "r²SCAN", "program": "dft", "energy_above_hull_meV_per_atom": 44, "magnetic_order": "none"}, "notes_on_the_results": {"notes": ["By Löwdin's projections, Ga's p orbital along the axis of Vzz holds 0.94 electrons, and the two across it 0.90 each on average. These counts move charge from anions to cations, so they compare only between sites with like neighbours, and to about 0.03 electron. In our tests an imbalance of under 0.2 electron followed the gradient poorly.", "At Ti1, Ti2, Mo1, Mo2 and Mo3, a coarser mesh of k-points may change the gradient by up to a quarter, or by 0.04 × 10²¹ V/m² where it is small.", "Where the asymmetry is near 1, Vzz's sign and axis say little."]}, "run_times": {"this_property": ["r²SCAN single point with electric field gradients, 2 runs (12 atoms): 12 s (480 k-points) and 19 s (960 k-points) on 16 vCPUs (AMD EPYC).", "r²SCAN single point (12 atoms, 480 k-points): 16 s on 16 vCPUs (AMD EPYC).", "Together these used 13 vCPU-minutes."]}}